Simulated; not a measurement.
{"material": "amorphous Sr₀.₉Tb₀.₁O₁.₀₅ on GaN", "family": "amorphous insulators on GaN and silicon carbide", "design": {"channel": "GaN", "host": "Sr", "guest": "Tb", "share": 0.1, "nitrogen": 0}, "what": "one periodic stack of amorphous Sr₀.₉Tb₀.₁O₁.₀₅ and GaN(0001), with two interfaces", "formula": "Ga120Sr50Tb6H18N120O68", "method": "Quenched from the melt with the learned potential PET-MAD, and partly relaxed in r²SCAN (our DFT code) with the channel's inner planes held. The barriers use this stack's line-up, HSE06 edges for the channel, and dielectric-dependent PBE0 edges for the vibrating glass. The channel is two mirrored halves, whose backs are capped with hydrogen and face each other across a gap.", "check_against_measurements": {"summary": "Barriers for holes were compared with 18 photoemission values from three groups, mostly of simple oxides on GaN. A change of insulator within one group's values was 0.63 eV off, against 1.03 eV for predicting no change, but among the metal oxides alone it was hardly better than predicting no change. Barriers for electrons failed the same check (1.6 eV off, no better than no change), and oxynitrides, the interface's own dipole and the other properties are unchecked.", "properties": {"barrier for holes": {"bar": "missed, with an error in a change of 0.63 eV, where 0.5 was allowed and predicting no change gives 1.03", "least_change_taken_as_resolved": "0.65 eV"}}, "failed": {"barrier for electrons": "an error in a change of 1.63 eV, against a bar of 0.50 and 1.60 for predicting no change"}}, "known_limit": "Against 12 measured cases on GaN and SiC, ten of this method's conduction edges were within about 0.8 eV, as often high as low. MgO's was about 3 eV too low, and that of an oxide of Al and Ti 1.5 eV too high. So a change in the barrier for electrons between insulators was no better than predicting none. Where our DFT code holds a lanthanide's 4f shell in the core, it uses pslibrary's PAW files with an added f projector. That projector was set by agreement with VASP, so a repeat in VASP isn't wholly independent.", "caveats": ["The learned potential treated Tb as Y. DFT has Tb with its 4f shell in the core, so the edges leave out any 4f levels.", "By our own rule, a cell is partly crystallised if its cations' strongest Bragg peak is over half a perfect crystal's. Glassy ones have 0.15 to 0.4 of it, and some lie between.", "The hybrid's gaps of these glasses can miss those of real films by about 2 eV either way. Silica's is 9.9 eV against a measured 8.9 (Afanas'ev and Stesmans, 2000), and MgO's barriers on GaN are 2.3 eV for holes and 0.1 for electrons, against a measured 1.2 and 2.8 (Supardan and colleagues, 2019)."], "quench_ps": 13.8, "partly_crystallised": false, "strongest_bragg_peak_of_the_cations": 0.422, "barriers_ev": {"electrons": 1.38, "holes": -0.373}, "r2scan_gap_at_one_k_point_ev": 1.002, "largest_force_left_ev_angstrom": 0.418, "structure_from_learned_potential": {"lattice_angstrom": [[9.567, 5.524, 0.0], [-9.567, 5.524, 0.0], [0.0, 0.0, 53.9]], "sites_fractional": [["Ga", 0.0051, 0.5025, 0.5238], ["Ga", 0.1725, 0.8317, 0.5213], ["Ga", 0.0102, 0.004, 0.5126], ["Ga", 0.1544, 0.3218, 0.5235], ["Ga", 0.3398, 0.6723, 0.5239], ["Ga", 0.3448, 0.1705, 0.522], ["Ga", 0.4959, 0.4986, 0.5246], ["Ga", 0.6744, 0.8581, 0.5187], ["Ga", 0.5003, 0.0011, 0.5077], ["Ga", 0.6744, 0.3395, 0.5224], ["Ga", 0.8332, 0.6865, 0.5221], ["Ga", 0.8191, 0.1485, 0.5189], ["N", 0.1714, 0.6649, 0.5096], ["N", 0.3325, 0.0009, 0.5071], ["N", 0.178, 0.1711, 0.5084], ["N", 0.3261, 0.4957, 0.5117], ["N", 0.5005, 0.8331, 0.5065], ["N", 0.5075, 0.3401, 0.5098], ["N", 0.66, 0.6757, 0.5104], ["N", 0.8452, 0.0028, 0.5052], ["N", 0.6677, 0.1715, 0.5068], ["N", 0.8394, 0.5138, 0.5112], ["N", 0.0075, 0.8355, 0.508], ["N", 0.9887, 0.3263, 0.5104], ["Ga", 0.1675, 0.6655, 0.4734], ["Ga", 0.3282, 0.0001, 0.4709], ["Ga", 0.1707, 0.1706, 0.4718], ["Ga", 0.3327, 0.4994, 0.4743], ["Ga", 0.4989, 0.828, 0.4705], ["Ga", 0.5017, 0.3352, 0.4734], ["Ga", 0.665, 0.6661, 0.4734], ["Ga", 0.8334, 0.0001, 0.4698], ["Ga", 0.6709, 0.1722, 0.4705], ["Ga", 0.8353, 0.5025, 0.474], ["Ga", 0.0002, 0.8306, 0.4715], ["Ga", 0.9998, 0.3339, 0.4734], ["N", 0.0, 0.5, 0.4605], ["N", 0.1667, 0.8333, 0.4605], ["N", 0.0, 0.0, 0.4605], ["N", 0.1667, 0.3333, 0.4605], ["N", 0.3333, 0.6667, 0.4605], ["N", 0.3333, 0.1667, 0.4605], ["N", 0.5, 0.5, 0.4605], ["N", 0.6667, 0.8333, 0.4605], ["N", 0.5, 0.0, 0.4605], ["N", 0.6667, 0.3333, 0.4605], ["N", 0.8333, 0.6667, 0.4605], ["N", 0.8333, 0.1667, 0.4605], ["Ga", 0.0, 0.5, 0.4242], ["Ga", 0.1667, 0.8333, 0.4242], ["Ga", 0.0, 0.0, 0.4242], ["Ga", 0.1667, 0.3333, 0.4242], ["Ga", 0.3333, 0.6667, 0.4242], ["Ga", 0.3333, 0.1667, 0.4242], ["Ga", 0.5, 0.5, 0.4242], ["Ga", 0.6667, 0.8333, 0.4242], ["Ga", 0.5, 0.0, 0.4242], ["Ga", 0.6667, 0.3333, 0.4242], ["Ga", 0.8333, 0.6667, 0.4242], ["Ga", 0.8333, 0.1667, 0.4242], ["N", 0.1667, 0.6667, 0.4123], ["N", 0.3333, 1.0, 0.4123], ["N", 0.1667, 0.1667, 0.4123], ["N", 0.3333, 0.5, 0.4123], ["N", 0.5, 0.8333, 0.4123], ["N", 0.5, 0.3333, 0.4123], ["N", 0.6667, 0.6667, 0.4123], ["N", 0.8333, 1.0, 0.4123], ["N", 0.6667, 0.1667, 0.4123], ["N", 0.8333, 0.5, 0.4123], ["N", 0.0, 0.8333, 0.4123], ["N", 1.0, 0.3333, 0.4123], ["Ga", 0.1667, 0.6667, 0.376], ["Ga", 0.3333, 1.0, 0.376], ["Ga", 0.1667, 0.1667, 0.376], ["Ga", 0.3333, 0.5, 0.376], ["Ga", 0.5, 0.8333, 0.376], ["Ga", 0.5, 0.3333, 0.376], ["Ga", 0.6667, 0.6667, 0.376], ["Ga", 0.8333, 1.0, 0.376], ["Ga", 0.6667, 0.1667, 0.376], ["Ga", 0.8333, 0.5, 0.376], ["Ga", 0.0, 0.8333, 0.376], ["Ga", 1.0, 0.3333, 0.376], ["N", 0.0, 0.5, 0.3641], ["N", 0.1667, 0.8333, 0.3641], ["N", 0.0, 0.0, 0.3641], ["N", 0.1667, 0.3333, 0.3641], ["N", 0.3333, 0.6667, 0.3641], ["N", 0.3333, 0.1667, 0.3641], ["N", 0.5, 0.5, 0.3641], ["N", 0.6667, 0.8333, 0.3641], ["N", 0.5, 0.0, 0.3641], ["N", 0.6667, 0.3333, 0.3641], ["N", 0.8333, 0.6667, 0.3641], ["N", 0.8333, 0.1667, 0.3641], ["Ga", 0.0, 0.5, 0.3278], ["Ga", 0.1667, 0.8333, 0.3278], ["Ga", 0.0, 0.0, 0.3278], ["Ga", 0.1667, 0.3333, 0.3278], ["Ga", 0.3333, 0.6667, 0.3278], ["Ga", 0.3333, 0.1667, 0.3278], ["Ga", 0.5, 0.5, 0.3278], ["Ga", 0.6667, 0.8333, 0.3278], ["Ga", 0.5, 0.0, 0.3278], ["Ga", 0.6667, 0.3333, 0.3278], ["Ga", 0.8333, 0.6667, 0.3278], ["Ga", 0.8333, 0.1667, 0.3278], ["N", 0.1667, 0.6667, 0.3159], ["N", 0.3333, 1.0, 0.3159], ["N", 0.1667, 0.1667, 0.3159], ["N", 0.3333, 0.5, 0.3159], ["N", 0.5, 0.8333, 0.3159], ["N", 0.5, 0.3333, 0.3159], ["N", 0.6667, 0.6667, 0.3159], ["N", 0.8333, 1.0, 0.3159], ["N", 0.6667, 0.1667, 0.3159], ["N", 0.8333, 0.5, 0.3159], ["N", 0.0, 0.8333, 0.3159], ["N", 1.0, 0.3333, 0.3159], ["H", 0.3333, 1.0, 0.297], ["H", 0.1667, 0.1667, 0.297], ["H", 0.3333, 0.5, 0.297], ["H", 0.5, 0.8333, 0.297], ["H", 0.6667, 0.6667, 0.297], ["H", 0.6667, 0.1667, 0.297], ["H", 0.8333, 0.5, 0.297], ["H", 0.0, 0.8333, 0.297], ["H", 1.0, 0.3333, 0.297], ["Ga", 0.0215, 0.5118, 0.9998], ["Ga", 0.1651, 0.8374, 0.0115], ["Ga", 0.0042, 0.9962, 0.9979], ["Ga", 0.1676, 0.3304, 0.9989], ["Ga", 0.3139, 0.6539, 0.9993], ["Ga", 0.3345, 0.1739, 0.0063], ["Ga", 0.4999, 0.5102, 0.9978], ["Ga", 0.6669, 0.8295, 0.0048], ["Ga", 0.4926, 0.9944, 0.9969], ["Ga", 0.6714, 0.3338, 0.9975], ["Ga", 0.8512, 0.6625, 0.9976], ["Ga", 0.8345, 0.1728, 0.9972], ["N", 0.1705, 0.6755, 0.016], ["N", 0.3357, 0.0056, 0.0128], ["N", 0.163, 0.162, 0.0129], ["N", 0.3312, 0.4996, 0.0121], ["N", 0.4931, 0.8254, 0.0095], ["N", 0.5043, 0.3411, 0.0105], ["N", 0.6788, 0.6667, 0.0108], ["N", 0.8354, 0.0018, 0.01], ["N", 0.6603, 0.1605, 0.0103], ["N", 0.8409, 0.4946, 0.0112], ["N", 0.9962, 0.8329, 0.0138], ["N", 0.0026, 0.3347, 0.0112], ["Ga", 0.1665, 0.6638, 0.051], ["Ga", 0.3373, 0.0029, 0.0501], ["Ga", 0.1644, 0.1664, 0.0489], ["Ga", 0.3329, 0.4993, 0.0478], ["Ga", 0.4974, 0.8321, 0.0477], ["Ga", 0.5037, 0.3372, 0.048], ["Ga", 0.6684, 0.6649, 0.0479], ["Ga", 0.8352, 0.0026, 0.0476], ["Ga", 0.6668, 0.1666, 0.0468], ["Ga", 0.8347, 0.4992, 0.0474], ["Ga", 0.9949, 0.8329, 0.0496], ["Ga", 0.0002, 0.3333, 0.0474], ["N", 0.0, 0.5, 0.0601], ["N", 0.1667, 0.8333, 0.0601], ["N", 0.0, 0.0, 0.0601], ["N", 0.1667, 0.3333, 0.0601], ["N", 0.3333, 0.6667, 0.0601], ["N", 0.3333, 0.1667, 0.0601], ["N", 0.5, 0.5, 0.0601], ["N", 0.6667, 0.8333, 0.0601], ["N", 0.5, 0.0, 0.0601], ["N", 0.6667, 0.3333, 0.0601], ["N", 0.8333, 0.6667, 0.0601], ["N", 0.8333, 0.1667, 0.0601], ["Ga", 0.0, 0.5, 0.0964], ["Ga", 0.1667, 0.8333, 0.0964], ["Ga", 0.0, 0.0, 0.0964], ["Ga", 0.1667, 0.3333, 0.0964], ["Ga", 0.3333, 0.6667, 0.0964], ["Ga", 0.3333, 0.1667, 0.0964], ["Ga", 0.5, 0.5, 0.0964], ["Ga", 0.6667, 0.8333, 0.0964], ["Ga", 0.5, 0.0, 0.0964], ["Ga", 0.6667, 0.3333, 0.0964], ["Ga", 0.8333, 0.6667, 0.0964], ["Ga", 0.8333, 0.1667, 0.0964], ["N", 0.1667, 0.6667, 0.1082], ["N", 0.3333, 1.0, 0.1082], ["N", 0.1667, 0.1667, 0.1082], ["N", 0.3333, 0.5, 0.1082], ["N", 0.5, 0.8333, 0.1082], ["N", 0.5, 0.3333, 0.1082], ["N", 0.6667, 0.6667, 0.1082], ["N", 0.8333, 1.0, 0.1082], ["N", 0.6667, 0.1667, 0.1082], ["N", 0.8333, 0.5, 0.1082], ["N", 0.0, 0.8333, 0.1082], ["N", 1.0, 0.3333, 0.1082], ["Ga", 0.1667, 0.6667, 0.1446], ["Ga", 0.3333, 1.0, 0.1446], ["Ga", 0.1667, 0.1667, 0.1446], ["Ga", 0.3333, 0.5, 0.1446], ["Ga", 0.5, 0.8333, 0.1446], ["Ga", 0.5, 0.3333, 0.1446], ["Ga", 0.6667, 0.6667, 0.1446], ["Ga", 0.8333, 1.0, 0.1446], ["Ga", 0.6667, 0.1667, 0.1446], ["Ga", 0.8333, 0.5, 0.1446], ["Ga", 0.0, 0.8333, 0.1446], ["Ga", 1.0, 0.3333, 0.1446], ["N", 0.0, 0.5, 0.1564], ["N", 0.1667, 0.8333, 0.1564], ["N", 0.0, 0.0, 0.1564], ["N", 0.1667, 0.3333, 0.1564], ["N", 0.3333, 0.6667, 0.1564], ["N", 0.3333, 0.1667, 0.1564], ["N", 0.5, 0.5, 0.1564], ["N", 0.6667, 0.8333, 0.1564], ["N", 0.5, 0.0, 0.1564], ["N", 0.6667, 0.3333, 0.1564], ["N", 0.8333, 0.6667, 0.1564], ["N", 0.8333, 0.1667, 0.1564], ["Ga", 0.0, 0.5, 0.1927], ["Ga", 0.1667, 0.8333, 0.1927], ["Ga", 0.0, 0.0, 0.1927], ["Ga", 0.1667, 0.3333, 0.1927], ["Ga", 0.3333, 0.6667, 0.1927], ["Ga", 0.3333, 0.1667, 0.1927], ["Ga", 0.5, 0.5, 0.1927], ["Ga", 0.6667, 0.8333, 0.1927], ["Ga", 0.5, 0.0, 0.1927], ["Ga", 0.6667, 0.3333, 0.1927], ["Ga", 0.8333, 0.6667, 0.1927], ["Ga", 0.8333, 0.1667, 0.1927], ["N", 0.1667, 0.6667, 0.2046], ["N", 0.3333, 1.0, 0.2046], ["N", 0.1667, 0.1667, 0.2046], ["N", 0.3333, 0.5, 0.2046], ["N", 0.5, 0.8333, 0.2046], ["N", 0.5, 0.3333, 0.2046], ["N", 0.6667, 0.6667, 0.2046], ["N", 0.8333, 1.0, 0.2046], ["N", 0.6667, 0.1667, 0.2046], ["N", 0.8333, 0.5, 0.2046], ["N", 0.0, 0.8333, 0.2046], ["N", 1.0, 0.3333, 0.2046], ["H", 0.3333, 1.0, 0.2235], ["H", 0.1667, 0.1667, 0.2235], ["H", 0.3333, 0.5, 0.2235], ["H", 0.5, 0.8333, 0.2235], ["H", 0.6667, 0.6667, 0.2235], ["H", 0.6667, 0.1667, 0.2235], ["H", 0.8333, 0.5, 0.2235], ["H", 0.0, 0.8333, 0.2235], ["H", 1.0, 0.3333, 0.2235], ["O", 0.7136, 0.0072, 0.5452], ["Sr", 0.618, 0.739, 0.5717], ["Sr", 0.3429, 0.6576, 0.8875], ["O", 0.7102, 0.5304, 0.7442], ["O", 0.9956, 0.1855, 0.8027], ["Sr", 0.1635, 0.2474, 0.8334], ["Sr", 0.0518, 0.3873, 0.6465], ["Tb", 0.6984, 0.356, 0.8804], ["O", 0.9046, 0.8093, 0.8596], ["O", 0.9274, 0.6598, 0.9672], ["Sr", 0.9987, 0.1422, 0.9408], ["Sr", 0.6323, 0.1443, 0.941], ["Sr", 0.408, 0.6759, 0.6424], ["O", 0.0807, 0.6218, 0.7895], ["O", 0.0437, 0.488, 0.7321], ["Sr", 0.1715, 0.3503, 0.7105], ["Sr", 0.8931, 0.253, 0.5737], ["Tb", 0.5429, 0.8354, 0.7884], ["Sr", 0.3502, 0.0255, 0.8875], ["Tb", 0.0299, 0.3575, 0.8841], ["Sr", 0.9184, 0.4656, 0.9389], ["O", 0.2224, 0.5343, 0.614], ["O", 0.8101, 0.2665, 0.906], ["O", 0.9368, 0.1933, 0.6125], ["O", 0.2529, 0.5333, 0.6765], ["O", 0.7021, 0.3177, 0.5551], ["O", 0.0978, 0.2485, 0.5546], ["O", 0.1399, 0.8651, 0.6104], ["O", 0.9388, 0.5109, 0.6702], ["O", 0.4823, 0.0103, 0.805], ["Sr", 0.0189, 0.6917, 0.8808], ["Sr", 0.8906, 0.0349, 0.6818], ["O", 0.0261, 0.5026, 0.5579], ["O", 0.5034, 0.2606, 0.9062], ["O", 0.3789, 0.7052, 0.8139], ["O", 0.1183, 0.546, 0.9108], ["Sr", 0.686, 0.6889, 0.8811], ["Sr", 0.5473, 0.0992, 0.757], ["O", 0.1245, 0.8833, 0.913], ["Sr", 0.3665, 0.0451, 0.6291], ["Sr", 0.8393, 0.2991, 0.7047], ["O", 0.761, 0.149, 0.667], ["O", 0.3282, 0.09, 0.7556], ["O", 0.6708, 0.3411, 0.9639], ["Sr", 0.708, 0.3682, 0.6473], ["O", 0.7949, 0.5564, 0.9085], ["Sr", 0.6197, 0.4278, 0.7036], ["O", 0.2739, 0.1553, 0.8646], ["O", 0.7889, 0.2351, 0.7736], ["Tb", 0.4825, 0.8979, 0.8411], ["Sr", 0.1518, 0.6475, 0.6985], ["Sr", 0.4507, 0.4064, 0.7599], ["O", 0.9499, 0.1643, 0.86], ["Sr", 0.1378, 0.998, 0.5745], ["Sr", 0.1745, 0.1344, 0.7781], ["Sr", 0.2839, 0.4956, 0.941], ["Sr", 0.0633, 0.0883, 0.6291], ["O", 0.4539, 0.9007, 0.6444], ["Sr", 0.1845, 0.8464, 0.9527], ["O", 0.4168, 0.8328, 0.7573], ["Sr", 0.2068, 0.6932, 0.5852], ["O", 0.3857, 0.3477, 0.7122], ["O", 0.2442, 0.4599, 0.8586], ["Sr", 0.8601, 0.5666, 0.5734], ["Sr", 0.3151, 0.102, 0.7112], ["O", 0.7367, 0.4956, 0.6097], ["Sr", 0.1416, 0.5933, 0.8312], ["Sr", 0.2446, 0.8778, 0.786], ["Sr", 0.511, 0.0233, 0.682], ["Sr", 0.5281, 0.3182, 0.5854], ["Sr", 0.6834, 0.0245, 0.6252], ["O", 0.0241, 0.9667, 0.9656], ["O", 0.2735, 0.8006, 0.861], ["O", 0.2969, 0.2262, 0.61], ["Sr", 0.7384, 0.0371, 0.8831], ["O", 0.8359, 0.1881, 0.9638], ["Tb", 0.3703, 0.3521, 0.8859], ["O", 0.1664, 0.0061, 0.8129], ["O", 0.6156, 0.7798, 0.6133], ["Sr", 0.0385, 0.0217, 0.8832], ["O", 0.6107, 0.5296, 0.664], ["Sr", 0.5824, 0.4521, 0.9366], ["O", 0.4954, 0.4939, 0.5587], ["O", 0.3978, 0.7297, 0.556], ["Sr", 0.9089, 0.9216, 0.8185], ["O", 0.5034, 0.561, 0.9661], ["O", 0.6856, 0.9319, 0.8204], ["O", 0.472, 0.2051, 0.6648], ["O", 0.1822, 0.3034, 0.9668], ["O", 0.8391, 0.9444, 0.9118], ["O", 0.3603, 0.148, 0.5548], ["O", 0.3769, 0.336, 0.804], ["O", 0.5591, 0.811, 0.8695], ["Sr", 0.7418, 0.7526, 0.7494], ["Sr", 0.0617, 0.7751, 0.6539], ["Sr", 0.2671, 0.3952, 0.5852], ["O", 0.8409, 0.7498, 0.5542], ["Sr", 0.4853, 0.5534, 0.8241], ["O", 0.4649, 0.5436, 0.9085], ["O", 0.2306, 0.8864, 0.6868], ["O", 0.1685, 0.5807, 0.9733], ["O", 0.566, 0.447, 0.8606], ["O", 0.1915, 0.8447, 0.5545], ["Sr", 0.8821, 0.7898, 0.9345], ["Sr", 0.8828, 0.4824, 0.7633], ["Sr", 0.7995, 0.1842, 0.8204], ["O", 0.1821, 0.3355, 0.7565], ["Tb", 0.9438, 0.1795, 0.7618], ["O", 0.1085, 0.2152, 0.6676], ["O", 0.5952, 0.1982, 0.7162], ["O", 0.9245, 0.8832, 0.6538], ["O", 0.5584, 0.6511, 0.7786], ["Sr", 0.4132, 0.1678, 0.8272], ["O", 0.904, 0.9581, 0.7689], ["O", 0.561, 0.1189, 0.6006], ["Sr", 0.2331, 0.5728, 0.765], ["O", 0.4342, 0.966, 0.9647], ["Sr", 0.489, 0.0161, 0.5627], ["Sr", 0.3687, 0.3526, 0.6619], ["Sr", 0.7392, 0.687, 0.6334], ["O", 0.1578, 0.2819, 0.9062], ["O", 0.9231, 0.1508, 0.7206], ["O", 0.9207, 0.4505, 0.8602], ["O", 0.5788, 0.1209, 0.8605]]}, "structure_after_r2scan": {"lattice_angstrom": [[9.567, 5.524, 0.0], [-9.567, 5.524, 0.0], [0.0, 0.0, 53.9]], "sites_fractional": [["Ga", 0.0025, 0.503, 0.5245], ["Ga", 0.173, 0.8311, 0.5221], ["Ga", 0.0078, 0.0022, 0.5136], ["Ga", 0.1525, 0.3206, 0.5234], ["Ga", 0.339, 0.6701, 0.5234], ["Ga", 0.344, 0.1704, 0.5217], ["Ga", 0.4951, 0.4969, 0.5242], ["Ga", 0.6735, 0.8563, 0.5191], ["Ga", 0.5, 0.9991, 0.5085], ["Ga", 0.6734, 0.3344, 0.5225], ["Ga", 0.8318, 0.6815, 0.523], ["Ga", 0.8188, 0.1476, 0.5196], ["N", 0.17, 0.6641, 0.5097], ["N", 0.3325, 0.9999, 0.5073], ["N", 0.1758, 0.1694, 0.5084], ["N", 0.3251, 0.4937, 0.5112], ["N", 0.4999, 0.8314, 0.5063], ["N", 0.5079, 0.339, 0.5095], ["N", 0.6605, 0.6746, 0.5106], ["N", 0.8443, 0.002, 0.5053], ["N", 0.6677, 0.1682, 0.5064], ["N", 0.8366, 0.5105, 0.5112], ["N", 0.0064, 0.8338, 0.5085], ["N", 0.9876, 0.3267, 0.5105], ["Ga", 0.1671, 0.6653, 0.4737], ["Ga", 0.3285, 1.0, 0.4713], ["Ga", 0.1701, 0.17, 0.4721], ["Ga", 0.3323, 0.4988, 0.4744], ["Ga", 0.499, 0.8283, 0.4707], ["Ga", 0.502, 0.3352, 0.4735], ["Ga", 0.6651, 0.6662, 0.4738], ["Ga", 0.8336, 0.0003, 0.4702], ["Ga", 0.6706, 0.1715, 0.4707], ["Ga", 0.8348, 0.5021, 0.4743], ["Ga", 0.0002, 0.8306, 0.4722], ["Ga", 0.9991, 0.3339, 0.4738], ["N", 0.0, 0.5, 0.4605], ["N", 0.1667, 0.8333, 0.4605], ["N", 0.0, 0.0, 0.4605], ["N", 0.1667, 0.3333, 0.4605], ["N", 0.3333, 0.6667, 0.4605], ["N", 0.3333, 0.1667, 0.4605], ["N", 0.5, 0.5, 0.4605], ["N", 0.6667, 0.8333, 0.4605], ["N", 0.5, 0.0, 0.4605], ["N", 0.6667, 0.3333, 0.4605], ["N", 0.8333, 0.6667, 0.4605], ["N", 0.8333, 0.1667, 0.4605], ["Ga", 0.0, 0.5, 0.4242], ["Ga", 0.1667, 0.8333, 0.4242], ["Ga", 0.0, 0.0, 0.4242], ["Ga", 0.1667, 0.3333, 0.4242], ["Ga", 0.3333, 0.6667, 0.4242], ["Ga", 0.3333, 0.1667, 0.4242], ["Ga", 0.5, 0.5, 0.4242], ["Ga", 0.6667, 0.8333, 0.4242], ["Ga", 0.5, 0.0, 0.4242], ["Ga", 0.6667, 0.3333, 0.4242], ["Ga", 0.8333, 0.6667, 0.4242], ["Ga", 0.8333, 0.1667, 0.4242], ["N", 0.1667, 0.6667, 0.4123], ["N", 0.3333, 1.0, 0.4123], ["N", 0.1667, 0.1667, 0.4123], ["N", 0.3333, 0.5, 0.4123], ["N", 0.5, 0.8333, 0.4123], ["N", 0.5, 0.3333, 0.4123], ["N", 0.6667, 0.6667, 0.4123], ["N", 0.8333, 1.0, 0.4123], ["N", 0.6667, 0.1667, 0.4123], ["N", 0.8333, 0.5, 0.4123], ["N", 0.0, 0.8333, 0.4123], ["N", 1.0, 0.3333, 0.4123], ["Ga", 0.1667, 0.6667, 0.376], ["Ga", 0.3333, 1.0, 0.376], ["Ga", 0.1667, 0.1667, 0.376], ["Ga", 0.3333, 0.5, 0.376], ["Ga", 0.5, 0.8333, 0.376], ["Ga", 0.5, 0.3333, 0.376], ["Ga", 0.6667, 0.6667, 0.376], ["Ga", 0.8333, 1.0, 0.376], ["Ga", 0.6667, 0.1667, 0.376], ["Ga", 0.8333, 0.5, 0.376], ["Ga", 0.0, 0.8333, 0.376], ["Ga", 1.0, 0.3333, 0.376], ["N", 0.0, 0.5, 0.3641], ["N", 0.1667, 0.8333, 0.3641], ["N", 0.0, 0.0, 0.3641], ["N", 0.1667, 0.3333, 0.3641], ["N", 0.3333, 0.6667, 0.3641], ["N", 0.3333, 0.1667, 0.3641], ["N", 0.5, 0.5, 0.3641], ["N", 0.6667, 0.8333, 0.3641], ["N", 0.5, 0.0, 0.3641], ["N", 0.6667, 0.3333, 0.3641], ["N", 0.8333, 0.6667, 0.3641], ["N", 0.8333, 0.1667, 0.3641], ["Ga", 0.0, 0.5, 0.3278], ["Ga", 0.1667, 0.8333, 0.3278], ["Ga", 0.0, 0.0, 0.3278], ["Ga", 0.1667, 0.3333, 0.3278], ["Ga", 0.3333, 0.6667, 0.3278], ["Ga", 0.3333, 0.1667, 0.3278], ["Ga", 0.5, 0.5, 0.3278], ["Ga", 0.6667, 0.8333, 0.3278], ["Ga", 0.5, 0.0, 0.3278], ["Ga", 0.6667, 0.3333, 0.3278], ["Ga", 0.8333, 0.6667, 0.3278], ["Ga", 0.8333, 0.1667, 0.3278], ["N", 0.1667, 0.6667, 0.3159], ["N", 0.3333, 1.0, 0.3159], ["N", 0.1667, 0.1667, 0.3159], ["N", 0.3333, 0.5, 0.3159], ["N", 0.5, 0.8333, 0.3159], ["N", 0.5, 0.3333, 0.3159], ["N", 0.6667, 0.6667, 0.3159], ["N", 0.8333, 1.0, 0.3159], ["N", 0.6667, 0.1667, 0.3159], ["N", 0.8333, 0.5, 0.3159], ["N", 0.0, 0.8333, 0.3159], ["N", 1.0, 0.3333, 0.3159], ["H", 0.3333, 1.0, 0.297], ["H", 0.1667, 0.1667, 0.297], ["H", 0.3333, 0.5, 0.297], ["H", 0.5, 0.8333, 0.297], ["H", 0.6667, 0.6667, 0.297], ["H", 0.6667, 0.1667, 0.297], ["H", 0.8333, 0.5, 0.297], ["H", 0.0, 0.8333, 0.297], ["H", 1.0, 0.3333, 0.297], ["Ga", 0.0173, 0.5243, 0.9968], ["Ga", 0.1635, 0.8373, 0.0085], ["Ga", 0.9959, 0.9954, 0.9988], ["Ga", 0.1624, 0.329, 0.9984], ["Ga", 0.3165, 0.6523, 0.9992], ["Ga", 0.3303, 0.1726, 0.0057], ["Ga", 0.4986, 0.5065, 0.9975], ["Ga", 0.6684, 0.8315, 0.0043], ["Ga", 0.4916, 0.9919, 0.9972], ["Ga", 0.6677, 0.3331, 0.9977], ["Ga", 0.8532, 0.6625, 0.9991], ["Ga", 0.8325, 0.1759, 0.997], ["N", 0.1703, 0.6764, 0.0149], ["N", 0.334, 0.0052, 0.0123], ["N", 0.1592, 0.1602, 0.013], ["N", 0.3301, 0.4961, 0.0121], ["N", 0.4939, 0.8241, 0.01], ["N", 0.5007, 0.3383, 0.0108], ["N", 0.6782, 0.6672, 0.0103], ["N", 0.8319, 0.005, 0.011], ["N", 0.6576, 0.16, 0.0104], ["N", 0.8337, 0.4921, 0.0122], ["N", 0.9967, 0.834, 0.0141], ["N", 0.0009, 0.3418, 0.0101], ["Ga", 0.166, 0.6644, 0.0499], ["Ga", 0.3359, 0.0018, 0.0493], ["Ga", 0.1641, 0.1664, 0.0487], ["Ga", 0.3325, 0.4987, 0.0476], ["Ga", 0.4975, 0.8318, 0.0476], ["Ga", 0.5031, 0.3365, 0.0478], ["Ga", 0.6685, 0.665, 0.0476], ["Ga", 0.8345, 0.0031, 0.0477], ["Ga", 0.6664, 0.1664, 0.0467], ["Ga", 0.8339, 0.4982, 0.0476], ["Ga", 0.9967, 0.8332, 0.0495], ["Ga", 1.0, 0.3353, 0.0464], ["N", 0.0, 0.5, 0.0601], ["N", 0.1667, 0.8333, 0.0601], ["N", 0.0, 0.0, 0.0601], ["N", 0.1667, 0.3333, 0.0601], ["N", 0.3333, 0.6667, 0.0601], ["N", 0.3333, 0.1667, 0.0601], ["N", 0.5, 0.5, 0.0601], ["N", 0.6667, 0.8333, 0.0601], ["N", 0.5, 0.0, 0.0601], ["N", 0.6667, 0.3333, 0.0601], ["N", 0.8333, 0.6667, 0.0601], ["N", 0.8333, 0.1667, 0.0601], ["Ga", 0.0, 0.5, 0.0964], ["Ga", 0.1667, 0.8333, 0.0964], ["Ga", 0.0, 0.0, 0.0964], ["Ga", 0.1667, 0.3333, 0.0964], ["Ga", 0.3333, 0.6667, 0.0964], ["Ga", 0.3333, 0.1667, 0.0964], ["Ga", 0.5, 0.5, 0.0964], ["Ga", 0.6667, 0.8333, 0.0964], ["Ga", 0.5, 0.0, 0.0964], ["Ga", 0.6667, 0.3333, 0.0964], ["Ga", 0.8333, 0.6667, 0.0964], ["Ga", 0.8333, 0.1667, 0.0964], ["N", 0.1667, 0.6667, 0.1082], ["N", 0.3333, 1.0, 0.1082], ["N", 0.1667, 0.1667, 0.1082], ["N", 0.3333, 0.5, 0.1082], ["N", 0.5, 0.8333, 0.1082], ["N", 0.5, 0.3333, 0.1082], ["N", 0.6667, 0.6667, 0.1082], ["N", 0.8333, 1.0, 0.1082], ["N", 0.6667, 0.1667, 0.1082], ["N", 0.8333, 0.5, 0.1082], ["N", 0.0, 0.8333, 0.1082], ["N", 1.0, 0.3333, 0.1082], ["Ga", 0.1667, 0.6667, 0.1446], ["Ga", 0.3333, 1.0, 0.1446], ["Ga", 0.1667, 0.1667, 0.1446], ["Ga", 0.3333, 0.5, 0.1446], ["Ga", 0.5, 0.8333, 0.1446], ["Ga", 0.5, 0.3333, 0.1446], ["Ga", 0.6667, 0.6667, 0.1446], ["Ga", 0.8333, 1.0, 0.1446], ["Ga", 0.6667, 0.1667, 0.1446], ["Ga", 0.8333, 0.5, 0.1446], ["Ga", 0.0, 0.8333, 0.1446], ["Ga", 1.0, 0.3333, 0.1446], ["N", 0.0, 0.5, 0.1564], ["N", 0.1667, 0.8333, 0.1564], ["N", 0.0, 0.0, 0.1564], ["N", 0.1667, 0.3333, 0.1564], ["N", 0.3333, 0.6667, 0.1564], ["N", 0.3333, 0.1667, 0.1564], ["N", 0.5, 0.5, 0.1564], ["N", 0.6667, 0.8333, 0.1564], ["N", 0.5, 0.0, 0.1564], ["N", 0.6667, 0.3333, 0.1564], ["N", 0.8333, 0.6667, 0.1564], ["N", 0.8333, 0.1667, 0.1564], ["Ga", 0.0, 0.5, 0.1927], ["Ga", 0.1667, 0.8333, 0.1927], ["Ga", 0.0, 0.0, 0.1927], ["Ga", 0.1667, 0.3333, 0.1927], ["Ga", 0.3333, 0.6667, 0.1927], ["Ga", 0.3333, 0.1667, 0.1927], ["Ga", 0.5, 0.5, 0.1927], ["Ga", 0.6667, 0.8333, 0.1927], ["Ga", 0.5, 0.0, 0.1927], ["Ga", 0.6667, 0.3333, 0.1927], ["Ga", 0.8333, 0.6667, 0.1927], ["Ga", 0.8333, 0.1667, 0.1927], ["N", 0.1667, 0.6667, 0.2046], ["N", 0.3333, 1.0, 0.2046], ["N", 0.1667, 0.1667, 0.2046], ["N", 0.3333, 0.5, 0.2046], ["N", 0.5, 0.8333, 0.2046], ["N", 0.5, 0.3333, 0.2046], ["N", 0.6667, 0.6667, 0.2046], ["N", 0.8333, 1.0, 0.2046], ["N", 0.6667, 0.1667, 0.2046], ["N", 0.8333, 0.5, 0.2046], ["N", 0.0, 0.8333, 0.2046], ["N", 1.0, 0.3333, 0.2046], ["H", 0.3333, 1.0, 0.2235], ["H", 0.1667, 0.1667, 0.2235], ["H", 0.3333, 0.5, 0.2235], ["H", 0.5, 0.8333, 0.2235], ["H", 0.6667, 0.6667, 0.2235], ["H", 0.6667, 0.1667, 0.2235], ["H", 0.8333, 0.5, 0.2235], ["H", 0.0, 0.8333, 0.2235], ["H", 1.0, 0.3333, 0.2235], ["O", 0.71, 0.0012, 0.5451], ["Sr", 0.6146, 0.7343, 0.5715], ["Sr", 0.3296, 0.6377, 0.887], ["O", 0.6873, 0.5073, 0.7432], ["O", 0.9794, 0.1772, 0.8028], ["Sr", 0.1462, 0.2209, 0.8324], ["Sr", 0.025, 0.3633, 0.6466], ["Tb", 0.6805, 0.3266, 0.8791], ["O", 0.8891, 0.7885, 0.8595], ["O", 0.967, 0.6465, 0.9726], ["Sr", 0.9739, 0.1199, 0.9405], ["Sr", 0.616, 0.1371, 0.9403], ["Sr", 0.3786, 0.6484, 0.6426], ["O", 0.0627, 0.6014, 0.7896], ["O", 0.0148, 0.4583, 0.7325], ["Sr", 0.1457, 0.326, 0.7106], ["Sr", 0.8911, 0.2636, 0.575], ["Tb", 0.5259, 0.8132, 0.7884], ["Sr", 0.3394, 0.0054, 0.8875], ["Tb", 0.0164, 0.3349, 0.8842], ["Sr", 0.9018, 0.4385, 0.9375], ["O", 0.1978, 0.5081, 0.6129], ["O", 0.8066, 0.2439, 0.9061], ["O", 0.9051, 0.1704, 0.6128], ["O", 0.222, 0.5087, 0.6763], ["O", 0.6893, 0.2877, 0.5541], ["O", 0.0915, 0.2464, 0.5543], ["O", 0.0996, 0.8271, 0.6081], ["O", 0.9074, 0.4826, 0.6702], ["O", 0.4586, 0.9846, 0.8052], ["Sr", 0.004, 0.67, 0.8796], ["Sr", 0.866, 0.0094, 0.6823], ["O", 0.0205, 0.5099, 0.5584], ["O", 0.5065, 0.2277, 0.9082], ["O", 0.3663, 0.6806, 0.8148], ["O", 0.1129, 0.5333, 0.9125], ["Sr", 0.6743, 0.6692, 0.8819], ["Sr", 0.5246, 0.0741, 0.7568], ["O", 0.1168, 0.8574, 0.9129], ["Sr", 0.3394, 0.0272, 0.6269], ["Sr", 0.8079, 0.2679, 0.7046], ["O", 0.7294, 0.1143, 0.6671], ["O", 0.3055, 0.0655, 0.7563], ["O", 0.6677, 0.3414, 0.9642], ["Sr", 0.6806, 0.3436, 0.6462], ["O", 0.7874, 0.5394, 0.9098], ["Sr", 0.5967, 0.4024, 0.7032], ["O", 0.2623, 0.1324, 0.8649], ["O", 0.764, 0.2167, 0.7738], ["Tb", 0.4684, 0.8774, 0.8411], ["Sr", 0.1166, 0.618, 0.6986], ["Sr", 0.4298, 0.3851, 0.7597], ["O", 0.9389, 0.1421, 0.8607], ["Sr", 0.1391, 0.005, 0.5743], ["Sr", 0.1498, 0.1123, 0.7774], ["Sr", 0.2716, 0.468, 0.9404], ["Sr", 0.0318, 0.0654, 0.6286], ["O", 0.4142, 0.8711, 0.6412], ["Sr", 0.1987, 0.7892, 0.9482], ["O", 0.3928, 0.8087, 0.7581], ["Sr", 0.2227, 0.6932, 0.5857], ["O", 0.3594, 0.3179, 0.7108], ["O", 0.2386, 0.4314, 0.8598], ["Sr", 0.91, 0.6247, 0.5813], ["Sr", 0.2911, 0.0737, 0.7124], ["O", 0.7333, 0.4925, 0.6096], ["Sr", 0.1264, 0.5674, 0.8302], ["Sr", 0.2246, 0.8579, 0.7864], ["Sr", 0.4761, 0.9936, 0.6801], ["Sr", 0.5401, 0.3236, 0.5839], ["Sr", 0.6561, 0.003, 0.6253], ["O", 0.9703, 0.9394, 0.9672], ["O", 0.2562, 0.7747, 0.861], ["O", 0.2635, 0.1921, 0.6074], ["Sr", 0.7275, 0.0137, 0.8836], ["O", 0.8265, 0.1855, 0.9636], ["Tb", 0.3474, 0.3366, 0.8836], ["O", 0.1453, 0.9933, 0.8131], ["O", 0.5876, 0.7562, 0.6132], ["Sr", 0.027, 0.9988, 0.8829], ["O", 0.5791, 0.4946, 0.6628], ["Sr", 0.5674, 0.432, 0.9347], ["O", 0.4911, 0.4896, 0.5581], ["O", 0.3988, 0.7244, 0.5552], ["Sr", 0.8865, 0.9034, 0.8187], ["O", 0.4968, 0.5429, 0.9654], ["O", 0.6686, 0.9153, 0.8207], ["O", 0.4449, 0.1758, 0.6621], ["O", 0.1639, 0.2787, 0.9671], ["O", 0.8292, 0.9129, 0.9116], ["O", 0.3603, 0.1518, 0.5544], ["O", 0.3607, 0.3152, 0.8038], ["O", 0.5468, 0.7924, 0.8706], ["Sr", 0.7275, 0.734, 0.7494], ["Sr", 0.0381, 0.7505, 0.6534], ["Sr", 0.2645, 0.3821, 0.5851], ["O", 0.8403, 0.7486, 0.5545], ["Sr", 0.476, 0.5327, 0.8233], ["O", 0.4496, 0.5216, 0.9079], ["O", 0.2023, 0.859, 0.6872], ["O", 0.1899, 0.5824, 0.9722], ["O", 0.5549, 0.4224, 0.8612], ["O", 0.1957, 0.8459, 0.5551], ["Sr", 0.8889, 0.7723, 0.9349], ["Sr", 0.8593, 0.4627, 0.7637], ["Sr", 0.7811, 0.1687, 0.8207], ["O", 0.1652, 0.3159, 0.756], ["Tb", 0.9219, 0.164, 0.7621], ["O", 0.0788, 0.1913, 0.6667], ["O", 0.562, 0.1675, 0.7152], ["O", 0.9004, 0.8594, 0.6536], ["O", 0.5448, 0.6294, 0.7788], ["Sr", 0.3942, 0.1446, 0.8266], ["O", 0.8776, 0.9421, 0.7697], ["O", 0.5465, 0.1153, 0.6013], ["Sr", 0.2103, 0.552, 0.7641], ["O", 0.4318, 0.9532, 0.965], ["Sr", 0.495, 0.0249, 0.5624], ["Sr", 0.3392, 0.3213, 0.6635], ["Sr", 0.7106, 0.6649, 0.6345], ["O", 0.1434, 0.2591, 0.9067], ["O", 0.9005, 0.1286, 0.7206], ["O", 0.9105, 0.428, 0.8601], ["O", 0.5702, 0.1046, 0.8601]]}, "definitions": "The barrier for holes is the channel's valence edge less the insulator's, and that for electrons is the insulator's conduction edge less the channel's. By our own rule, the glass's valence edge passes over one filled level for every 20 anions, which in oxides usually puts it 0.2 to 0.7 eV under the highest, and with nitrogen can put it further. Its conduction edge passes over up to as many empty levels that are spread over fewer than ten atoms.", "run_times": ["r²SCAN and HSE06 on the channel's crystal in our DFT code (4 atoms): 11 s on 16 vCPUs (Intel Xeon).", "melt, quench and vibrations of the glass with PET-MAD, 6 runs (92 atoms): 839 to 1,090 s each on 4 vCPUs (AMD EPYC, Intel Xeon).", "r²SCAN relaxation of the glass in our DFT code, 6 runs (92 atoms): 147 to 1,183 s each on 16 vCPUs (AMD EPYC, Intel Xeon).", "levels of the glass in our DFT code, once with HSE06 and twice with dielectric-dependent PBE0, 6 runs (92 atoms): 291 to 490 s each on 16 vCPUs (AMD EPYC, Intel Xeon).", "melt and quench of the insulator on the channel with PET-MAD, 10 runs (292 atoms): 576 to 1,419 s each on 16 vCPUs (AMD EPYC, Intel Xeon).", "r²SCAN relaxation of the stack in our DFT code, 10 runs (382 atoms): 804 to 1,933 s each on 16 vCPUs (AMD EPYC, Intel Xeon)."]}